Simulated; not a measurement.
{"formula": "Ca6Au2N3Cl", "space_group": "P-3m1", "property": "Bader charges", "method": {"name": "r²SCAN, with Bader's analysis of the density", "program": "our DFT code", "known_error": "In our tests on over 100 crystals, our DFT code's and VASP's mean charges of an element differed by 0.01 e in the median, and by about 0.3 e at most, in perchlorates, where our DFT code's match a calculation with all the electrons."}, "notes": ["A Bader charge is not an oxidation state: in a salt it's usually smaller, and in an alloy it also counts how the atoms share the space.", "Our own script averages the atoms' charges, and gives any maximum of the density on a bond between two like atoms of a non-metal or metalloid to those atoms.", "The values leave out spin–orbit coupling.", "The remaining notes are on the crystal's structure and ground state.", "With spin–orbit coupling a gap in r²SCAN is usually too narrow, so it needn't be nearer the real one than the gap without."], "caution": "The crystal's structure or ground state is in some doubt; see the notes after the results.", "structure": {"cell": {"a": 3.638, "c": 20.683}, "sites": [["Ca", "2c", 0, 0, 0.2812], ["Ca", "2d", "1/3", "2/3", 0.0596], ["Ca", "2d", "1/3", "2/3", 0.5999], ["Au", "2d", "1/3", "2/3", 0.8296], ["N", "1a", 0, 0, 0], ["N", "2d", "1/3", "2/3", 0.3414], ["Cl", "1b", 0, 0, 0.5]], "relaxed_in": "r²SCAN", "starting_structure": "a calculated one, made by putting other elements into a structure from the Materials Project or the Crystallography Open Database and relaxing it with the learned potential PET-OMat"}, "values": {"mean_charges_e": {"Ca": 1.42, "Au": -0.85, "N": -1.99, "Cl": -0.87}, "mean_basin_volumes_Å3": {"Ca": 13.1, "Au": 33.8, "N": 20.7, "Cl": 28.5}}, "ground_state": {"method": "r²SCAN", "program": "our DFT code", "energy_above_hull_meV_per_atom": 12, "magnetic_order": "none"}, "notes_on_the_results": {"notes": ["The remaining notes are on the crystal's structure and ground state.", "In our tests on compounds of Rh, Ir, Pd, Pt or Au with oxygen or a halogen, so narrow a gap in r²SCAN was typically 45 to 65% narrower than HSE06's, which may itself be too wide."]}, "run_times": {"this_property": ["Our DFT code, r²SCAN single point with Bader charges (12 atoms, 200 k-points): 16 s on 4 vCPUs (Intel Xeon)."]}}